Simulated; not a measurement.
{"formula": "LaYO2I2", "space_group": "P4mm", "property": "refractive index and optical absorption", "method": {"name": "r²SCAN with spin–orbit coupling, by independent particles, with the shift that would give HSE06's gap without the coupling, and without excitons, local fields or phonons", "program": "dft", "known_error": "In our tests it missed 15 measured gaps of compounds of Tl, Pb or Bi by 0.4 eV on average, mostly too low, and eight refractive indices were 4% too high."}, "notes": ["Each transition is smeared by 0.1 eV, which limits how well an onset is placed.", "Local fields would lower the index and the absorption most for light polarised perpendicular to its layers. In our tests on four layered semiconductors, that index less the one within the layers was 0.2 to 0.6 too high, so a large birefringence may be half the real one, and a small one many times too small or of the wrong sign. r²SCAN misplaces the f levels of La, so the transitions from or to them are unreliable.", "The remaining notes are on the crystal's structure and ground state.", "The gap in r²SCAN+rVV10 is typically 20 to 30% too narrow, by our tests.", "With spin–orbit coupling a gap in r²SCAN+rVV10 is usually too narrow, so it needn't be nearer the real one than the gap without."], "structure": {"cell": {"a": 4.031, "c": 9.222}, "sites": [["La", "1a", 0, 0, 0], ["Y", "1b", 0.5, 0.5, 0.2473], ["O", "2c", 0.5, 0, 0.1345], ["I", "1a", 0, 0, 0.451], ["I", "1b", 0.5, 0.5, 0.7926]], "relaxed_in": "r²SCAN+rVV10", "starting_structure": "a calculated one from the Open Quantum Materials Database"}, "values": {"refractive_index_at_long_wavelengths": 2.1, "electronic_permittivity": 4.41, "refractive_index_at_589_nm": 2.16, "refractive_index_at_589_nm_by_polarisation": {"across c": 2.19, "along c": 2.09}, "birefringence_at_long_wavelengths": 0.096, "birefringence_at_589_nm": 0.107, "abbe_number": 27, "onset_of_direct_absorption_at_1_per_μm_eV": 4.56, "onset_above_band_gap_eV": 0.45, "onset_of_direct_absorption_at_10_per_μm_eV": 5.2, "direct_absorption_at_589_nm_per_μm": 0, "efficiency_of_an_ideal_solar_cell_0.5_μm_thick_by_direct_absorption_percent": 0.0}, "ground_state": {"method": "r²SCAN+rVV10", "program": "dft", "energy_above_hull_meV_per_atom": 21, "magnetic_order": "none"}, "notes_on_the_results": {"notes": ["Every transition is moved up by 0.83 eV, which without the coupling would make the least direct gap 4.61 eV, as in HSE06. The coupling narrows r²SCAN's least direct gap by 0.31 eV, to 3.46 eV, which the shift makes 4.30 eV. It narrows r²SCAN's band gap by 0.29 eV, and the same change turns the 4.41 eV in HSE06 into 4.11 eV.", "Some polarisation reaches 1 per μm at 4.48 eV, and at 4.91 eV all of them do, a spread of 0.42 eV. By axis, it is first reached at 4.48 eV across c and 4.91 eV along c.", "Up to 11 eV, the mean ε₂, smoothed by 0.1 eV, has peaks of 5.4 at 6.1 eV, 7.6 at 7.4 eV and 5.5 at 10.5 eV.", "Without the coupling, by the same functional and shift, absorption would reach 1 per μm at 4.77 eV, which is 0.36 eV above its band gap of 4.41 eV; the spread between polarisations would be 0.45 eV; the index at 589 nm would be 2.15; the Abbe number would be 27.4; a film's efficiency would be 0.0%.", "The onsets share the error of HSE06's gap. In our tests on crystals other than halides to which it gave 4 to 6 eV, HSE06 missed 14 measured band gaps by 0.4 eV on average, nearly always too narrow, and 28 edges of absorption by as much, either way."]}, "run_times": {"this_property": ["r²SCAN single point, 2 runs (6 atoms): 8 s (64 k-points) and 15 s (256 k-points) on 4 vCPUs (Intel Xeon).", "r²SCAN single point with band energies, 2 runs (6 atoms, 64 k-points): 9 s (bands at 21 k-points) and 15 s (bands at 63 k-points) on 4 vCPUs (Intel Xeon).", "HSE06 single point with band energies (6 atoms, 36 k-points, bands at 6 k-points): 9 s on 16 vCPUs (Intel Xeon).", "r²SCAN+SOC single point with band energies (6 atoms, 64 k-points, with a search for the band edges over many further k-points): 9 s on 16 vCPUs (Intel Xeon).", "r²SCAN+SOC single point with independent-particle optics (6 atoms, 128 k-points, 16,000-point k-mesh for the optics, 158 bands): 13 min on 16 vCPUs (Intel Xeon).", "r²SCAN single point with independent-particle optics (6 atoms, 128 k-points, 16,000-point k-mesh for the optics, 79 bands): 1.7 min on 16 vCPUs (Intel Xeon).", "r²SCAN single point with independent-particle optics (6 atoms, 100 k-points, 50-point k-mesh for the optics, 79 bands, k·p interpolation between the k-points): 47 s on 4 vCPUs (Intel Xeon).", "Together these used 4.1 vCPU-hours."]}}